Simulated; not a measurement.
{"formula": "FrVI3", "space_group": "P6_3/mmc", "property": "orbital make-up of the electronic states", "method": {"name": "r²SCAN+U+rVV10 (U = 1 eV on V), with Löwdin's projections of the states", "program": "our DFT code", "known_error": "In our tests on eleven compounds of Cr to Ni, VASP's U, which acts on other orbitals than our DFT code's, gave the d states 1 to 9 points more of the valence edge, in one made the lowest empty state another band's, and moved the d states' centre up by up to 0.4 eV and the anion's p down by up to 0.6 in the five where those were compared, while another choice of orbitals often changes a share by 10 to 60% of itself."}, "notes": ["Our DFT code projects the states on free atoms' orbitals, made orthogonal by Löwdin's method, and our own script averages over energy, so counts and shares are approximate.", "A shell's centre is the mean energy of the middle 80% of its filled states, over all its element's atoms, and its marks are the means around their 10% and 90% points. Its count includes its share of the bonds, so a formally empty shell has one too.", "Energies are from the valence-band top, and states are counted down to −17 eV. A shell may have gaps between its marks, so its centre is a mean and needn't be a level. Weight in a distant band can pull a mark far out, and the centre too.", "The U lowers the filled states of the shell that it acts on and raises the empty ones, so these figures depend on its size.", "The shares of the highest filled and the lowest empty state are means over any states that are degenerate with them. Those within 0.3 eV can differ, since a flatter band nearby can outweigh that state.", "The rest of the states lies in shells that aren't named, such as most elements' outer s, or in no orbital, as between the atoms. Most metals' empty p shells aren't projected on, so their neighbours' counts and shares take in part of that weight.", "These states are calculated without spin–orbit coupling, which would split I 5p.", "The remaining notes are on the crystal's structure and ground state.", "Nearly all the compounds of Fr from which the hull is built are copies of like elements' compounds, so a missing competing phase is likelier than usual.", "In our tests on five chlorides and bromides, the gap in r²SCAN with a U was up to 1.5 eV too narrow.", "r²SCAN+U+rVV10 can choose the wrong magnetic order, or give one to a crystal that really has none."], "structure": {"cell": {"a": 8.167, "c": 6.787}, "sites": [["Fr", "2c", "1/3", "2/3", 0.25], ["V", "2a", 0, 0, 0], ["I", "6h", 0.8369, 0.6738, 0.25]], "relaxed_in": "r²SCAN+U+rVV10 (U = 1 eV on V)", "starting_structure": "a guess, made by putting other elements into another crystal's structure, with its cell estimated from like compounds, by learned potentials and a fit to DFT's volumes"}, "values": {"filled_shells": {"V 3d": {"electrons_per_atom": 3.7, "centre_eV": -0.79, "lower_mark_eV": -2.8, "upper_mark_eV": -0.1}, "I 5p": {"electrons_per_atom": 5.5, "centre_eV": -2.1, "lower_mark_eV": -3.5, "upper_mark_eV": -0.9}}, "shares_within_0.3_eV_of_the_valence_band_top_percent": {"V 3d": 77, "I 5p": 22, "the rest": 1}, "shares_within_0.3_eV_of_the_conduction_band_bottom_percent": {"V 3d": 77, "I 5p": 15, "the rest": 8}, "shares_of_the_highest_filled_state_percent": {"V 3d": 73, "I 5p": 27, "the rest": 1}, "shares_of_the_lowest_empty_state_percent": {"V 3d": 77, "I 5p": 12, "the rest": 11}}, "ground_state": {"method": "r²SCAN+U+rVV10", "program": "our DFT code", "energy_above_hull_meV_per_atom": 0, "magnetic_order": "antiferromagnetic"}, "run_times": {"this_property": ["Our DFT code, r²SCAN+U+rVV10 single point with density of states (20 atoms, 36 k-points, 224-point k-mesh for the density of states, spin-polarised): 4.2 min on 16 vCPUs (Intel Xeon)."]}}